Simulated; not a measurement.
{"formula": "Li2PdNpO6", "space_group": "R3", "property": "magnetic ground state among collinear orders", "method": {"name": "r²SCAN", "program": "dft", "known_error": "On compounds of Ce, Yb and the actinides in our tests, it told rightly whether a magnet has a net moment or is an antiferromagnet in 29 of 41, and gave moments to 30 of 43 that have no magnetic order."}, "notes": ["The moments are spins alone, and a site's is that within a sphere whose radius is about 0.4 of its atom's shortest bond.", "A label such as O1 counts that element's sites, in the structure's order.", "The values with spin–orbit coupling rest on a further run, with no atom moved and the spins started along c. All the others leave it out. A small change in an actinide's spin doesn't show that the coupling matters little.", "A partly filled 5f shell has several states in r²SCAN, and a calculation can end in one that is up to 0.1 eV per atom above the lowest, with another gap and another ranking of the magnetic orders.", "The moments on neptunium are the spins alone, without the orbital moment, which opposes the spin and is usually as large or larger. The real moments on neptunium, and their order, may be quite different, or they may vanish.", "r²SCAN puts the filled 5f levels of neptunium too high and the empty ones too low, so the real gap may be much wider than r²SCAN's, as it was by 1.5 to 2 eV in our tests of three dioxides."], "caution": "Some of these results are doubtful; see the notes after them.", "structure": {"cell": {"a": 5.199, "c": 13.938}, "sites": [["Li", "3a", 0, 0, 0], ["Li", "3a", 0, 0, 0.501], ["Pd", "3a", 0, 0, 0.213], ["Np", "3a", 0, 0, 0.7141], ["O", "9b", 0.0351, 0.338, 0.2916], ["O", "9b", 0.0412, 0.6899, 0.7936]], "relaxed_in": "r²SCAN", "starting_structure": "a calculated one from the Alexandria database"}, "values": {"magnetic_order": "ferromagnetic", "kind_of_order_is_decided_in_this_method": true, "net_moment_μB_per_formula_unit": 1.0, "magnetisation_T": 0.11, "site_moments_μB": {"Np": 1.02, "O1": -0.04, "O2": -0.04}, "with_spin_orbit": {"sizes_of_spin_moments_μB": {"Np": 0.95}, "net_spin_moment_μB_per_formula_unit": 0.95}, "without_it_on_the_same_k_points": {"sizes_of_spin_moments_μB": {"Np": 1.02}, "net_spin_moment_μB_per_formula_unit": 1.0}, "list_of_orders": [{"order": "parallel spins", "energy_meV_per_magnetic_atom": 0}, {"order": "spins opposed in 2/3 of the Np–Np pairs at 5.20 Å and 2/3 at 5.53 Å", "energy_meV_per_magnetic_atom": 0.9}, {"order": "spins opposed in 2/3 of the Np–Np pairs at 5.20 Å and 1/3 at 5.53 Å", "energy_meV_per_magnetic_atom": 0.9}, {"order": "spins opposed in none of the Np–Np pairs at 5.20 Å and all at 5.53 Å", "energy_meV_per_magnetic_atom": 1.0}]}, "ground_state": {"method": "r²SCAN", "program": "dft", "energy_above_hull_meV_per_atom": 53}, "notes_on_the_results": {"notes": ["By their coarse meshes of k-points, the list's energies can be several meV off.", "This is the lowest state found from five collinear starts. The list's distances and energies, per Np, are from rougher runs with fewer k-points, on the structure relaxed from parallel spins. With the full k-points, and relaxed only where that promised a gain, the best other state lies 0.9 meV per Np higher. The list leaves out the state without moments, which lies at +648."]}}